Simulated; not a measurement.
{"fragment": "CH3CH(CH3)CH3", "formula": "C4H10", "face": "Al₃Ti(110)", "about": "Part of a network of reactions for the thermal atomic layer deposition of Al3Ti on itself. The slab was cut from the crystal at rev-vdW-DF2's lattice (a = 3.833, c = 8.610 Å), and is 8.1 Å thick, with its lowest 57% of atoms held and Al outermost. In rev-vdW-DF2 it had the lowest surface energy of 23 endings of 9 low-index faces that aren't polar, each in its smallest cell, at chemical potentials midway between those of the film's equilibria with its two neighbouring solids. In rev-vdW-DF2's tests of this slab with Cl, CO and an adatom, a finer k-mesh than the energies' moved an energy of adsorption by up to 0.03 eV (1.9%), a wider cell (where the site was the same) by 0.007 eV (0.5%), and more held layers by 0.07 eV (4.5%), where the percentages are of those energies' mean size.", "method": "Plane-wave PAW DFT. rev-vdW-DF2 made the structures and vibrations, from starts that learned potentials proposed, and r²SCAN+rVV10, optB88-vdW and RPBE are single points on those structures. optB88-vdW is close kin to rev-vdW-DF2, so their agreement shows little, and RPBE has no dispersion, so it binds large fragments too weakly. A star marks what is adsorbed. Each fragment is alone in its cell on a clean face, where a film that grows is crowded and rough. Energies are electronic, with no zero-point energy unless they say so. The slab is Al66Ti18, with its lowest 48 atoms held, in a cell of 1.40 nm² by 25 Å, with a dipole correction. Its k-mesh is 2×2 shifted for structures and 3×3 shifted for energies, which are extrapolated from a Gaussian smearing of 0.2 eV. Each energy had a search for lower electronic states. rev-vdW-DF2's also tested for a magnet, and the other methods have spin only where it found one. Free molecules and solids were relaxed in rev-vdW-DF2 too, in cells and meshes of their own, and each method has one cutoff for them and the slab. Atoms count as bonded within 1.22 times the sum of their covalent radii plus 0.1 Å, and hollows of different stacking aren't told apart. Wavenumbers are with the slab held still, so by the reduced mass the stretch of a bond to one of its atoms is too low, by up to about half where that atom is much the lighter.", "search": "The learned potential PET-MAD relaxed 112 starts, which were made by docking it at random sites. It then tried 64 changes to the lowest. Another learned potential relaxed 144 more starts. DFT relaxed 5 of the proposed structures.", "known_errors": ["Against 9 binding energies of H, O and small molecules on Ru, Rh and Ir, derived from measurements, the mean absolute error was 0.33 eV (29% of the mean size) in rev-vdW-DF2, 0.49 (43%) in r²SCAN+rVV10, 0.33 (29%) in optB88-vdW and 0.29 (25%) in RPBE. In rev-vdW-DF2, all of them were too strong. RPBE's error is mostly that of NH₃ and two alkanes, which it binds too weakly or not at all. In rev-vdW-DF2, 7 differences between them of over 0.2 eV (0.61 on average) were 25% off, and 100% had the right sign. So rev-vdW-DF2 missed our pass mark (0.2 eV and 25%, with differences under 50% off and 85% right in sign). Trends between faces are barely tested. No measured case had a halogen, a precursor or a large ligand, or was on Mo or a compound.", "A random 75 early fragments were searched again, about three times as hard and from another seed. In rev-vdW-DF2 that found a state over 0.1 eV lower (3% of a mean formation energy) in 6 of them, by at most 0.8 eV. The larger ones among them had had about 50 to 65 starts on PET-MAD, where later ones have 112."], "adsorption_energy_eV": {"reaction": "CH3CH(CH3)CH3(g) → CH3CH(CH3)CH3*", "rev-vdW-DF2": -0.34, "r²SCAN+rVV10": -0.33, "optB88-vdW": -0.42, "RPBE": 0.15, "range": "0.57 eV, 184% of their mean size (0.09 eV without RPBE)", "signs": "differ, but only by RPBE's"}, "formation_energy_eV": {"reaction": "4 CH4(g) → CH3CH(CH3)CH3* + 3 H2(g)", "rev-vdW-DF2": 1.55, "r²SCAN+rVV10": 1.82, "optB88-vdW": 1.48, "RPBE": 2.51, "range": "1.03 eV, 56% of their mean size (0.34 eV without RPBE)", "signs": "agree"}, "desorption": {"about": "Whole, by detailed balance with an ideal gas, assuming that every collision sticks with no barrier, on 15 sites a nm². It may react sooner. The adsorbate's atoms vibrate harmonically on a rigid slab, with imaginary modes and those under 50 cm⁻¹ raised to that, which understates the entropy of what is loosely bound.", "°C": [200, 300, 400], "rev-vdW-DF2_zero_point_change_on_adsorbing_eV": 0.01, "free_energy_of_adsorption_at_10_Pa_eV": {"rev-vdW-DF2": [0.75, 0.96, 1.18], "r²SCAN+rVV10": [0.76, 0.98, 1.19], "optB88-vdW": [0.67, 0.89, 1.1]}, "log10_rate_constant_per_s": {"rev-vdW-DF2": [12.0, 12.5, 12.7], "r²SCAN+rVV10": [12.1, 12.6, 12.9], "optB88-vdW": [11.2, 11.8, 12.2], "range": [0.9, 0.8, 0.7]}, "unbound_at_this_structure_or_too_weakly_bound_for_a_rate_in": ["RPBE"]}, "in_rev-vdW-DF2": {"bonded": "no bond to the slab", "bonds_to_the_slab_Å": "none, and the nearest contact is 3.20 Å", "own_bonds_Å": {"C1–C5": 1.53, "C5–C7": 1.53, "C5–C11": 1.53}, "bader_charge_e": -0.08, "bader_charges_e": {"C1": 0.02, "C5": 0.08, "C7": 0.02, "C11": 0.02}, "work_function_eV": {"clean": 4.3, "with_it": 4.25}, "largest_move_of_a_slab_atom_Å": 0.01, "wavenumbers_cm-1": "18 29 42 59 67 73 224 263 266 358 360 425 787 893 894 925 950 953 1157 1158 1166 1305 1309 1346 1347 1376 1426 1427 1428 1451 1451 1455 2858 2915 2916 2922 2976 2979 2982 2983 2989 2992", "poses_and_their_eV_above_it_on_the_structures_mesh": [["no bond to the slab", 0.0], ["no bond to the slab", 0.02]], "structure_Å": "C1 0.00 0.00 3.72; H2 0.01 -0.02 4.82; H3 -0.89 -0.56 3.37; H4 0.89 -0.54 3.36; C5 -0.02 1.44 3.21; H6 -0.02 1.41 2.10; C7 -1.28 2.17 3.66; H8 -1.31 3.21 3.28; H9 -1.34 2.22 4.76; H10 -2.19 1.66 3.29; C11 1.24 2.19 3.65; H12 1.30 2.24 4.75; H13 1.24 3.23 3.27; H14 2.15 1.70 3.28"}, "run_times": ["a search for a fragment's poses with the learned potential PET-MAD (98 atoms): 581 s on 16 vCPUs (AMD EPYC).", "relaxations with a learned potential, and not DFT (98 atoms): 14 s on one shared H100.", "rev-vdW-DF2 relaxation of a slab, 6 runs (84 to 98 atoms): 22 to 346 s each on 16 vCPUs (AMD EPYC, Intel Xeon).", "rev-vdW-DF2 single point on a slab, with a search for lower electronic states, 3 runs (84 to 98 atoms): 16 to 228 s each on 16 vCPUs (AMD EPYC).", "r²SCAN+rVV10 single point on a slab, with a search for lower electronic states, 2 runs (84 to 98 atoms): 87 to 176 s each on 16 vCPUs (AMD EPYC, Intel Xeon).", "optB88-vdW single point on a slab, with a search for lower electronic states, 2 runs (84 to 98 atoms): 23 to 56 s each on 16 vCPUs (AMD EPYC, Intel Xeon).", "RPBE single point on a slab, with a search for lower electronic states, 2 runs (84 to 98 atoms): 21 to 64 s each on 16 vCPUs (AMD EPYC, Intel Xeon).", "rev-vdW-DF2 force constants of an adsorbate by finite differences in the DFT code, 3 runs (98 atoms): 423 to 512 s each on 16 vCPUs (AMD EPYC, Intel Xeon)."]}